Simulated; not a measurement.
{"formula": "La2Ni3IrAs4", "space_group": "P-4m2", "property": "magnetic moments under pressure", "method": {"name": "r²SCAN, from cells of slightly less and more volume with the shape and atoms relaxed, at 0 K", "program": "dft", "known_error": "In our tests of r²SCAN on three strongly magnetic metals, the net moment's fall with pressure was within 12% of the measured one in two of them, but three times too small in YFe₂, and in 29 crystals whose d ln m/d ln V was 1 or more, another meta-GGA found no magnetic order in half, and typically differed by a factor of two in the rest."}, "notes": ["The values leave out spin–orbit coupling.", "The remaining notes are on the crystal's structure and ground state.", "r²SCAN can give a metal moments that are too large, or that the real one lacks, and can choose the wrong order."], "caution": "Some of these results are doubtful; see the notes after them.", "structure": {"cell": {"a": 4.257, "c": 9.651}, "sites": [["La", "2g", 0, 0.5, 0.2541], ["Ni", "1a", 0, 0, 0], ["Ni", "2g", 0, 0.5, 0.6124], ["Ir", "1b", 0.5, 0.5, 0], ["As", "1c", 0.5, 0.5, 0.5], ["As", "1d", 0, 0, 0.5], ["As", "2g", 0, 0.5, 0.8615]], "relaxed_in": "r²SCAN", "starting_structure": "a calculated one from the Alexandria database"}, "values": {"log_moment_slope_with_log_volume": 1.24, "hydrostatic_bulk_modulus_GPa": 130}, "ground_state": {"method": "r²SCAN", "program": "dft", "energy_above_hull_meV_per_atom": 30, "magnetic_order": "ferromagnetic", "kind_of_order_is_decided_in_this_method": false}, "notes_on_the_results": {"notes": ["With 2% less and more volume (steps of 0.02 in ln V), and the shape and atoms relaxed, in the same magnetic order, the pressure changes by +2.72 and −2.47 GPa, which is a bulk modulus of 130 GPa. Each 1% of volume changes a by 0.36% and c by 0.27%.", "The integral of the spin density's size, which is 0.15 μB per atom, changes by −2.56% when squeezed and by +2.42% when stretched, so d ln m/d ln V is 1.24. The net moment changes by −0.032 and +0.030 μB per formula unit.", "Its elastic constants didn't settle whether the structure is mechanically stable, and these results are for it with its symmetry kept.", "The remaining notes are on the crystal's structure and ground state.", "The magnetic order is undecided, since the lowest states are too close to rank with confidence."]}, "run_times": {"this_property": ["r²SCAN relaxation in a fixed cell, 5 runs (10 atoms, 486 k-points, spin-polarised): from 46 s (3 steps) to 73 s (4 steps) on 16 vCPUs (AMD EPYC), summing to 4.4 min."]}}